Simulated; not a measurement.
{"formula": "MoMnFe2", "space_group": "F-43m", "property": "optical response and colour of a metal", "method": {"name": "r²SCAN", "program": "dft", "known_error": "In our tests on 21 metals, its reflectance near 633 nm missed the measured one by 4 percentage points in the median, but by 19 to 28 in copper, TiN and AuAl₂, and in an earlier test by 38 in VN."}, "notes": ["The spectrum is that of independent particles, without local fields or spin–orbit coupling. The free electrons' damping isn't calculated, but taken as 0.1 eV. The transitions between bands are smeared by 0.1 eV, and their lifetimes, which would smooth peaks and dips, are left out.", "A reflectance is a flat surface's at normal incidence, and the colour is that of its mirror reflection in daylight. They and ε are means over polarisations. The film is free-standing and has that mean ε, and the sunlight is AM1.5G. The sphere is far smaller than the wavelength, and a value for a range is a mean over photon energy. The dip is the lowest clear local minimum from 390 to 750 nm, and its place is only rough.", "These are the figures of the magnetic order that is given, and can change much with that order. The plasma energy and colour can be far off if the moments are false.", "The lowest plasmon is taken as the first energy at which ε₁ rises through zero with an ε₂ under 2, or under 5 if that zero is sharp. The strongest peak of energy loss can lie far higher. Over 8 eV ε₁ often grazes zero, so the plasmon can be many eV wide, and another zero could have counted. Its energy hasn't been tested against measurement.", "The remaining notes are on the crystal's structure and ground state.", "r²SCAN puts the magnetic metals Cr, Fe and Co too low in energy beside many of their compounds, so one that has been made can seem unstable, most of all where that element is among its competing phases.", "r²SCAN can give a metal moments that are too large, or that the real one lacks, and can choose the wrong order."], "structure": {"cell": {"a": 5.859}, "sites": [["Mo", "4a", 0, 0, 0], ["Mn", "4c", 0.25, 0.25, 0.25], ["Fe", "4b", 0.5, 0.5, 0.5], ["Fe", "4d", 0.75, 0.75, 0.75]], "relaxed_in": "r²SCAN", "starting_structure": "a calculated one from the Open Quantum Materials Database"}, "values": {"unscreened_plasma_energy_of_free_electrons_eV": 4.66, "lowest_plasmon_eV": 9.91, "interband_onset_eV": null, "reflectance_percent": {"450 nm": 59, "550 nm": 58, "633 nm": 61, "650 nm": 61}, "permittivity_at_633_nm": {"ε1": 0.98, "ε2": 33}, "dip_in_reflectance": {"wavelength_nm": 500, "reflectance_percent": 56}, "interband_ε2": {"0.5 eV": 61, "0.75 eV": 55, "1 eV": 39, "1.25 eV": 35, "1.5 eV": 38, "2 eV": 32, "3 eV": 26, "5 eV": 9.9}, "colour_CIELAB": {"L*": 81, "a*": 3, "b*": -1, "C*": 3}, "sunlight_absorbed_by_an_opaque_piece_percent": 38, "daylight_through_a_10_nm_film_percent": 15, "absorption_of_a_small_sphere_in_water_um2_per_um3": {"400 to 700 nm": 8.8, "700 to 1350 nm": 3.5}, "mean_interband_ε2_from_800_to_2500_nm": 44}, "ground_state": {"method": "r²SCAN", "program": "dft", "energy_above_hull_meV_per_atom": 156, "magnetic_order": "ferrimagnetic"}, "notes_on_the_results": {"notes": ["The mean ε₁ first rises through zero at 1.05 eV, but with an ε₂ of 39 that is too damped to count as a plasmon. The lowest zero that is sharp, or has little loss, is the plasmon at 9.91 eV.", "The mean ε₂ of the transitions between bands is already over 1 at 0.3 eV, the lowest energy that is looked at, so no onset is given. A clear window, in which it stays under 1 just above the plasmon, is looked for only where the plasmon lies under 5 eV.", "The absorption of a small sphere of it in water has no strong, clear peak between 0.5 and 5 eV, but rises to 46 μm² per μm³ by 5 eV. The sphere's plasmon needs ε₁ near −3.5 and a small ε₂."]}, "run_times": {"this_property": ["r²SCAN single point with independent-particle optics (4 atoms, 16×16×16 k-mesh, 71 bands, k·p interpolation between the k-points, spin-polarised): 1.8 min on 4 vCPUs (Intel Xeon)."]}}